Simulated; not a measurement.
{"reaction": "Mo(NEt2)6 → Mo(NEt2)5 + NEt2", "what": "Loss of NEt2 from hexakis(diethylamido)molybdenum as a radical, in the gas", "ligands": {"NEt2": "diethylamido"}, "about": "Each species is calculated as one uncharged molecule in vacuum, in its lowest form found, whatever its form in a real solid, liquid or vapour. Molecules are chosen to fill series, and some have never been made.", "series": ["Loss of X from MoX6 as a radical, in the gas", "Loss of NEt2 from Mo(NEt2)Z5 as a radical, in the gas", "Loss of NEt2 from Mo(NEt2)ₙ as a radical, in the gas"], "method": {"program": "The DFT code, in Gaussian basis sets, with all electrons and scalar relativity (X2C).", "structures": "Shapes, conformers and spins were searched with the learned potential OrbMol-v2. The lowest few of each spin were then relaxed in PBE0-D3(BJ), which also gave the harmonic vibrations. That used x2c-TZVPPall on C and H, and the energies' basis on other atoms.", "energies": "Single points on those structures, each with a search for lower electronic states, in x2c-TZVPPall (quadruple zeta from K on) with added diffuse functions, and with no counterpoise correction. Open shells are unrestricted, and so is a singlet where that lowers it. Each species has the spin that is lowest in ωB97M-V, which is the main method. ωB97M(2) is a double hybrid. Its second-order term can fail badly for a partly filled d shell, above all in the first row.", "thermal_terms": "An ideal gas at 1 bar, of rigid rotors with PBE0-D3(BJ)'s unscaled harmonic vibrations. The entropy of modes under about 100 cm⁻¹ is damped by Grimme's formula. Only one conformer counts, so entropies and free energies of floppy molecules are rough. All the methods share these terms, and the spin–orbit shift.", "charges_and_bond_orders": "Intrinsic charges and spin populations come from the DFT code's own form of intrinsic atomic orbitals, and bond orders are Wiberg–Mayer indices in similar orbitals.", "spin_orbit_coupling": "Its shift is that of self-consistent two-component PBE0, in a triple-zeta basis with spin–orbit core potentials on heavy atoms. A light degenerate radical has its first-order lowering instead, and a free F, Cl or Br atom has its hydride's shift plus that lowering (an atom's from the DFT code's built-in PBE atom)."}, "check_against_measurements": "This reaction counts as unchecked, as the check had too few cases like it. On 30 measured transition metals' bond enthalpies (nearly all to F, Cl or methyl, and none of them to Zr or Hf), ωB97M-V is off by a mean of 18 kJ/mol (4.8%), and passes the marks that were set beforehand.", "check_of_the_search": "Of 139 random reactions that were searched again, with 2.5 times the effort and other random starts, 0 of 263 species and 2 of 32 saddles came out over 4 kJ/mol lower. The largest fall in a barrier was 41 kJ/mol (13%). The reaction enthalpies moved by a mean of 0.1 kJ/mol (0.04%). That leaves out 1 whose repeat hadn't ended.", "doubts": ["Some of these results are doubtful; see the notes after them."], "products_less_reactants": {"enthalpy_at_298_K_kJ_per_mol": {"ωB97M-V": 84.4, "PBE0-D3(BJ)": 92.7, "r²SCAN-D4": 124.0, "ωB97M(2)": 151.6}, "agreement": "The 4 values agree on its sign. They span 67 kJ/mol, or 80% of ωB97M-V's.", "its_parts_kJ_per_mol": {"ωB97M-V electronic energy": 102.7, "spin–orbit shift": -0.2, "PBE0-D3(BJ) zero-point energy": -23.1, "heating to 298 K": 4.9}, "PBE0-D3(BJ)_entropy_at_298_K_J_per_mol_K": 254, "ωB97M-V_Gibbs_energy_at_1_bar_kJ_per_mol": {"298 K": 9, "500 K": -41, "700 K": -90}, "D3(BJ)_dispersion's_part_of_PBE0's_value_kJ_per_mol": 49.8}, "the_broken_bond_in_PBE0-D3(BJ)": {"ligand": "NEt2", "distances_Å": {"Mo–N": 2.051}, "bond_order": 0.84, "relaxed_force_constant_N_per_m": 221, "ligand's_intrinsic_charge_e": -0.26, "ligand's_Bader_charge_e": -0.41, "electronic_energy_to_part_the_unrelaxed_fragments_kJ_per_mol": 237, "their_relaxation_afterwards_kJ_per_mol": {"the rest": -106, "the ligand": -20}}, "ceilings_on_the_rate": {"method": "A rough ceiling, as no path was searched: the equilibrium constant, times the rate at which the two products would rejoin if every collision of hard spheres 5 Å across did so, and at most kT/h. A barrier to rejoining, a change of spin or the need to line up makes the real rate lower, perhaps by powers of ten. It's the forward rate alone, in the high-pressure limit, so a small molecule at a reactor's pressure can be far slower, and a surface far faster. The rates aren't checked against measurements, and an error of 10 kJ/mol changes one 8-fold at 300 °C. The methods share their entropies, whose error can be tenfold too, and isn't in the spread.", "200 °C": {"log10_of_the_rate_per_s": {"ωB97M-V": 13.0, "PBE0-D3(BJ)": 12.6, "r²SCAN-D4": 9.2, "ωB97M(2)": 6.1}, "spread_across_methods_in_powers_of_ten": 6.9, "at the cap that kT/h sets": ["ωB97M-V"]}, "300 °C": {"log10_of_the_rate_per_s": {"ωB97M-V": 13.1, "PBE0-D3(BJ)": 13.1, "r²SCAN-D4": 11.5, "ωB97M(2)": 8.9}, "spread_across_methods_in_powers_of_ten": 4.1, "at the cap that kT/h sets": ["ωB97M-V", "PBE0-D3(BJ)"]}, "400 °C": {"log10_of_the_rate_per_s": {"ωB97M-V": 13.1, "PBE0-D3(BJ)": 13.1, "r²SCAN-D4": 13.0, "ωB97M(2)": 10.9}, "spread_across_methods_in_powers_of_ten": 2.2, "at the cap that kT/h sets": ["ωB97M-V", "PBE0-D3(BJ)"]}}, "species": [{"species": "Mo(NEt2)6", "name": "hexakis(diethylamido)molybdenum", "formula": "C24H60MoN6", "spin": "singlet", "starts_relaxed": {"by the learned potential": 104, "by DFT, until clearly higher": 1}, "in_PBE0-D3(BJ)": {"bonds_to_the_centre": [{"ligand": "NEt2", "count": 4, "distances_Å": {"Mo–N": 2.036}, "bond_order": 0.87, "relaxed_force_constant_N_per_m": 237, "ligand's_intrinsic_charge_e": -0.24}, {"ligand": "NEt2", "count": 2, "distances_Å": {"Mo–N": 2.051}, "bond_order": 0.84, "relaxed_force_constant_N_per_m": 221, "ligand's_intrinsic_charge_e": -0.26}], "angles_degrees": {"N–Mo–N": [89, 90, 91, 178, 179, 180]}, "centre's_charge_e": {"intrinsic": 1.5, "Bader": 2.43}, "dipole_moment_D": 0.08, "highest_filled_level_eV": -5.27, "orbital_gap_eV": 3.64, "zero_point_energy_kJ_per_mol": 2210.0, "entropy_at_298_K_J_per_mol_K": 960, "strongest_harmonic_infrared_bands_[cm⁻¹,km/mol]": [[586, 280], [888, 383], [1042, 457], [2994, 398], [3054, 483]], "atoms_Å": "Mo 0.000 0.000 0.000; C -1.939 -1.303 3.581; C -1.070 -1.670 2.383; N -1.372 -0.989 1.133; C -2.782 -1.118 0.803; C -3.327 -2.537 0.697; H -1.919 -0.232 3.787; H -1.560 -1.818 4.466; H -2.981 -1.600 3.452; H -0.031 -1.468 2.623; H -1.146 -2.757 2.243; H -2.940 -0.608 -0.140; H -3.384 -0.578 1.547; H -2.806 -3.108 -0.072; H -4.383 -2.495 0.420; H -3.259 -3.090 1.636; C 3.753 -0.276 2.046; C 2.352 -0.852 1.874; N 1.289 0.102 1.593; C 1.280 1.140 2.614; C 1.185 0.667 4.060; H 4.459 -1.098 2.180; H 4.065 0.290 1.169; H 3.841 0.375 2.918; H 2.371 -1.578 1.073; H 2.113 -1.417 2.788; H 0.451 1.804 2.411; H 2.189 1.755 2.528; H 1.120 1.540 4.714; H 0.295 0.060 4.227; H 2.054 0.088 4.377; C 3.821 1.451 -1.254; C 2.446 1.779 -0.682; N 1.332 0.986 -1.182; C 1.299 1.000 -2.635; C 1.224 2.370 -3.298; H 3.897 1.669 -2.320; H 4.085 0.402 -1.106; H 4.572 2.056 -0.743; H 2.472 1.663 0.396; H 2.258 2.845 -0.871; H 2.186 0.483 -3.027; H 0.444 0.411 -2.944; H 0.328 2.913 -2.992; H 1.177 2.241 -4.382; H 2.091 2.996 -3.082; C 0.310 4.042 0.928; C -0.455 3.094 0.010; N -0.802 1.792 0.564; C -1.809 1.955 1.604; C -3.185 2.397 1.124; H 1.270 3.622 1.224; H -0.246 4.290 1.834; H 0.499 4.978 0.398; H -1.369 3.613 -0.311; H 0.130 2.931 -0.889; H -1.464 2.682 2.352; H -1.905 1.008 2.123; H -3.176 3.389 0.668; H -3.591 1.695 0.398; H -3.869 2.438 1.974; C -3.525 0.856 -2.312; C -2.020 1.032 -2.132; N -1.287 -0.102 -1.590; C -1.591 -1.317 -2.329; C -1.461 -1.249 -3.848; H -3.951 1.793 -2.675; H -3.780 0.079 -3.032; H -4.024 0.612 -1.373; H -1.849 1.882 -1.482; H -1.602 1.308 -3.112; H -0.938 -2.102 -1.964; H -2.617 -1.642 -2.101; H -1.667 -2.237 -4.266; H -2.161 -0.549 -4.305; H -0.457 -0.964 -4.162; C 1.093 -3.930 0.806; C 0.298 -3.107 -0.203; N 0.831 -1.790 -0.528; C 2.067 -1.934 -1.285; C 1.914 -2.496 -2.693; H 0.594 -4.891 0.954; H 1.153 -3.429 1.771; H 2.109 -4.142 0.469; H 0.211 -3.705 -1.120; H -0.712 -2.977 0.170; H 2.769 -2.580 -0.740; H 2.536 -0.959 -1.345; H 1.528 -3.517 -2.702; H 1.249 -1.877 -3.291; H 2.891 -2.515 -3.183"}}, {"species": "Mo(NEt2)5", "name": "pentakis(diethylamido)molybdenum", "formula": "C20H50MoN5", "spin": "doublet", "⟨S²⟩_in_ωB97M-V": 0.759, "starts_relaxed": {"by the learned potential": 72, "by DFT, until clearly higher": 2}, "in_PBE0-D3(BJ)": {"bonds_to_the_centre": [{"ligand": "NEt2", "count": 1, "distances_Å": {"Mo–N": 1.947}, "bond_order": 1.06, "relaxed_force_constant_N_per_m": 303, "ligand's_intrinsic_charge_e": -0.18}, {"ligand": "NEt2", "count": 2, "distances_Å": {"Mo–N": 2.009}, "bond_order": 0.84, "relaxed_force_constant_N_per_m": 242, "ligand's_intrinsic_charge_e": -0.28}, {"ligand": "NEt2", "count": 1, "distances_Å": {"Mo–N": 2.029}, "bond_order": 0.84, "relaxed_force_constant_N_per_m": 239, "ligand's_intrinsic_charge_e": -0.32}, {"ligand": "NEt2", "count": 1, "distances_Å": {"Mo–N": 2.047}, "bond_order": 0.83, "relaxed_force_constant_N_per_m": 225, "ligand's_intrinsic_charge_e": -0.33}], "angles_degrees": {"N–Mo–N": [87, 90, 96, 97, 103, 154, 166]}, "centre's_charge_e": {"intrinsic": 1.4, "Bader": 2.22}, "centre's_intrinsic_spin_population": 0.95, "dipole_moment_D": 0.33, "highest_filled_level_eV": -4.53, "orbital_gap_eV": 3.08, "zero_point_energy_kJ_per_mol": 1834.4, "entropy_at_298_K_J_per_mol_K": 877, "strongest_harmonic_infrared_bands_[cm⁻¹,km/mol]": [[1042, 279], [2961, 226], [2984, 246], [3049, 246], [3129, 166]], "atoms_Å": "Mo 0.000 0.000 0.000; C -2.292 2.361 -2.264; C -0.870 1.828 -2.173; N -0.798 0.454 -1.717; C -1.509 -0.508 -2.537; C -1.155 -0.450 -4.015; H -2.874 1.844 -3.029; H -2.281 3.423 -2.518; H -2.808 2.242 -1.310; H -0.302 2.442 -1.476; H -0.384 1.939 -3.153; H -2.597 -0.388 -2.435; H -1.270 -1.499 -2.153; H -1.650 -1.268 -4.540; H -0.080 -0.552 -4.168; H -1.478 0.482 -4.480; C -2.093 -2.585 2.640; C -1.430 -1.286 2.198; N -1.621 -0.855 0.822; C -3.010 -0.810 0.406; C -3.560 -2.091 -0.215; H -1.802 -3.435 2.025; H -1.802 -2.799 3.671; H -3.181 -2.503 2.622; H -1.780 -0.500 2.882; H -0.351 -1.369 2.374; H -3.646 -0.542 1.264; H -3.124 -0.001 -0.318; H -4.591 -1.930 -0.540; H -3.556 -2.925 0.485; H -2.976 -2.384 -1.087; C 1.901 -2.156 -2.534; C 2.045 -2.092 -1.022; N 0.779 -1.842 -0.344; C 0.132 -3.118 -0.083; C 0.732 -3.901 1.079; H 2.854 -2.411 -3.005; H 1.167 -2.907 -2.835; H 1.574 -1.191 -2.920; H 2.480 -3.034 -0.669; H 2.760 -1.313 -0.773; H 0.188 -3.743 -0.987; H -0.923 -2.942 0.104; H 1.784 -4.138 0.914; H 0.660 -3.336 2.009; H 0.202 -4.848 1.215; C 0.902 3.100 2.740; C 0.489 2.779 1.310; N -0.408 1.641 1.154; C -1.632 1.882 1.906; C -2.332 3.202 1.602; H 1.358 2.235 3.224; H 1.637 3.909 2.737; H 0.063 3.425 3.358; H 0.021 3.675 0.878; H 1.374 2.598 0.714; H -1.440 1.842 2.988; H -2.329 1.083 1.686; H -3.317 3.202 2.074; H -1.791 4.071 1.979; H -2.473 3.334 0.528; C 2.581 -0.115 1.818; C 2.900 0.697 0.577; N 1.829 0.741 -0.402; C 2.309 1.269 -1.665; C 2.696 2.743 -1.662; H 2.449 -1.171 1.583; H 1.667 0.244 2.299; H 3.390 -0.019 2.544; H 3.809 0.289 0.106; H 3.179 1.714 0.891; H 1.542 1.102 -2.420; H 3.188 0.685 -1.982; H 1.843 3.376 -1.414; H 3.053 3.033 -2.653; H 3.495 2.957 -0.951"}}, {"species": "NEt2", "name": "diethylaminyl radical", "formula": "C4H10N", "smiles": "CC[N]CC", "spin": "doublet", "⟨S²⟩_in_ωB97M-V": 0.754}], "notes_on_the_results": {"doubts": ["By the learned potential, Mo(NEt2)6 has a rearranged form, with 1 C–H bond broken and 1 N–H bond formed and 2 Mo–N bonds broken, that is about 24 kJ/mol lower. The values are for the intact form."]}, "run_times": ["search over shapes, conformers and spins, with the learned potential OrbMol-v2, 3 runs (15 to 91 atoms): 29 to 7,143 s each on 4 vCPUs (AMD EPYC).", "PBE0-D3(BJ) relaxations and vibrations, in the DFT code, 2 runs (76 to 91 atoms): 122 to 222 s each on one H200.", "single points in four functionals, with PBE0's charges and bond orders, in the DFT code, 2 runs (76 to 91 atoms): 85 to 125 s each on one H200.", "PBE0-D3(BJ) relaxations and vibrations, in the DFT code (15 atoms): 48 s on 4 vCPUs (AMD EPYC).", "single points in four functionals, with PBE0's charges and bond orders, in the DFT code (15 atoms): 64 s on 4 vCPUs (AMD EPYC).", "PBE0 single points without and with spin–orbit coupling, in the DFT code, 2 runs (76 to 91 atoms): 93 to 1,103 s each on 32 vCPUs (AMD EPYC).", "PBE0 single points without and with spin–orbit coupling, in the DFT code (15 atoms): 57 s on 4 vCPUs (AMD EPYC).", "PBE0-D3(BJ) single points of the two unrelaxed fragments, in the DFT code (76 atoms): 49 s on 32 vCPUs (AMD EPYC)."]}